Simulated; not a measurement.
{"formula": "ScPd7Si2", "space_group": "I4/mmm", "property": "orbital make-up of the electronic states", "method": {"name": "r²SCAN, with Löwdin's projections of the states", "program": "our DFT code", "known_error": "In our tests on 61 crystals, our DFT code and VASP agreed within 0.05 eV on a centre and 1 point on a share nine times in ten, but another choice of orbitals often changes a share by 10 to 60% of itself, and typically moves a centre by 0.1 eV, or by 0.3 for an early metal's d and 0.7 for a metal's p."}, "notes": ["Our DFT code projects the states on free atoms' orbitals, made orthogonal by Löwdin's method, and our own script averages over energy, so counts and shares are approximate.", "A shell's centre is the mean energy of the middle 80% of its filled states, over all its element's atoms, and its marks are the means around their 10% and 90% points. Its count includes its share of the bonds, so a formally empty shell has one too.", "Energies are from the Fermi level, and states are counted down to −12 eV, or −17 for Sc 3d and Si 3p. A shell may have gaps between its marks, so its centre is a mean and needn't be a level. Weight in a distant band can pull a mark far out, and the centre too.", "Densities of states are of both spins, and are converged to about 5%, except beside narrow peaks and in dips. Those at the Fermi level are averaged over about 0.1 eV, so beside a steep edge they take in its tail.", "The rest of the states lies in shells that aren't named, such as most elements' outer s, or in no orbital, as between the atoms. Most metals' empty p shells aren't projected on, so their neighbours' counts and shares take in part of that weight.", "The d shell of Sc is wide enough to take in part of the neighbours' states, so its weight in the filled states and at the Fermi level can be too high."], "structure": {"cell": {"a": 3.964, "c": 19.653}, "sites": [["Sc", "2a", 0, 0, 0], ["Pd", "2b", 0, 0, 0.5], ["Pd", "4d", 0, 0.5, 0.25], ["Pd", "8g", 0, 0.5, 0.1041], ["Si", "4e", 0, 0, 0.3262]], "relaxed_in": "r²SCAN", "starting_structure": "a calculated one from the Alexandria database"}, "values": {"filled_shells": {"Sc 3d": {"electrons_per_atom": 1.7, "centre_eV": -2.76, "lower_mark_eV": -4.9, "upper_mark_eV": -0.6}, "Pd 4d": {"electrons_per_atom": 9.3, "centre_eV": -3.51, "lower_mark_eV": -5.4, "upper_mark_eV": -1.8}, "Si 3p": {"electrons_per_atom": 2.7, "centre_eV": -4.53, "lower_mark_eV": -6.3, "upper_mark_eV": -1.1}}, "states_at_the_fermi_level_per_eV_per_atom": 0.27, "mean_states_per_eV_per_atom_in_ranges_from_the_fermi_level": {"−1.5 to 0 eV": 0.41, "−0.3 to 0 eV": 0.31, "0 to 0.3 eV": 0.3, "0 to 1.5 eV": 0.33}, "shares_at_the_fermi_level_percent": {"Pd 4d": 33, "Si 3p": 24, "Sc 3d": 11, "the rest": 32}, "states_at_the_fermi_level_per_eV_per_atom_of_its_element": {"Sc 3d": 0.3, "Pd 4d": 0.13, "Si 3p": 0.33}}, "ground_state": {"method": "r²SCAN", "program": "our DFT code", "energy_above_hull_meV_per_atom": 22, "magnetic_order": "none"}, "notes_on_the_results": {"notes": ["Within 1.5 eV of the Fermi level the density of states, per eV and atom and averaged over about 0.1 eV, is highest (0.77) at the lower end of that range. Within 1.5 eV of the Fermi level it is lowest (0.16) at −0.60 eV."]}, "run_times": {"this_property": ["Our DFT code, r²SCAN single point with density of states (10 atoms, 9×9×9 k-mesh, 17×17×17 k-mesh for the density of states): 34 s on 16 vCPUs (AMD EPYC)."]}}